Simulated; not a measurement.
{"material": "amorphous C₆₆H₃₄ at 2.601 g/cm³", "family": "covalent amorphous films", "design": {"base": "C", "second": "H", "second_percent": 34, "third": null, "third_percent": 0, "fourth": null, "fourth_percent": 0, "packing": 97}, "nominal_atomic_percent": {"C": 66.0, "H": 34.0}, "method": "One cell of this glass, which learned potentials quenched from the melt and DFT then relaxed. One cell's values scatter about the glass's. Springs hindered gas molecules from forming while it was hot, and where there is Si they also hinder any O from bonding to C or H. The density is an input. So fast a quench leaves far more dangling bonds than a real film has, and the composition may really crystallise or unmix. VASP then calculated the cells in r²SCAN+rVV10 at one k-point, without spin. A cell counts as relaxed if no force is over 0.15 eV/Å. A learned potential proposes how the ions follow a strain or a field, and directions in which it slides are pinned. That can leave one cell's modulus a fifth too high. The moduli are Voigt's averages, an upper bound. Neighbours are counted within 0.4 Å of the sum of their covalent radii but not across four-membered rings, and their means are over the atoms other than hydrogen. The mean bond length averages each kind of bond's median, and leaves out bonds to hydrogen. The formation energy is from the elements' crystals and molecules, whose runs had their own cutoff and k-meshes, with no correction. The electrons' responses are plain r²SCAN's. The spectrum is of independent electrons on a finer mesh, with the empty bands raised by HSE06's shift. The index is at 633 nm, from ε∞ in a finite field, with that spectrum's dispersion. A defect's absorption can pull a cell's index below √ε∞.", "check_against_measurements": {"summary": "Against measurements on deposited films, at their measured densities, this method's mean error, and its root-mean-square error in a change, were: Young's modulus 15% high and 31% (9 cases, and 4 with no value); index 31% high and 76% (10 cases, and 7 with no value); dielectric constant κ 4% low and 23% (13 cases, and 1 with no value). Over amorphous materials of all sorts, they were 1% high and 2% for 50 bond lengths, and 1% high and 13% for 53 coordination numbers. The index did no better than predicting no change. No formation energy or thermal conductivity was compared.", "properties": {"Young's modulus": {"bar": "missed, with an error in a change of 31%, against a bar of 22% and 143% for predicting no change", "least_change_taken_as_resolved": "37%"}, "dielectric constant κ": {"bar": "missed, with an error in a change of 23%, against a bar of 15% and 40% for predicting no change", "least_change_taken_as_resolved": "27%"}, "mean bond length": {"bar": "missed, with an error in a change of 2.7% among films, against a bar of 2% and 22% for predicting no change", "least_change_taken_as_resolved": "4%"}, "mean coordination number": {"bar": "missed, with an error in a change of 13% (15% among films), against a bar of 10% and 69% for predicting no change", "least_change_taken_as_resolved": "17%"}}, "failed": {"refractive index": "an error in a change of 76%, against a bar of 3.5% and 18% for predicting no change"}}, "atoms_in_the_cell": {"C": 86, "H": 44}, "density_g_per_cm3": 2.601, "youngs_modulus_gpa": 468.507, "mean_coordination": 3.698, "mean_bond_length_angstrom": 1.494, "formation_energy_ev_per_atom": 0.31, "pressure_gpa": 22.403, "bulk_modulus_gpa": 283.57, "shear_modulus_gpa": 191.284, "failures": [], "structure_from_the_learned_potential": {"cubic_cell_side_angstrom": 8.827, "positions_angstrom": {"C": [[5.683, 0.941, 5.243], [5.023, 5.499, 4.972], [2.868, 3.702, 0.467], [7.198, 3.211, 4.984], [6.804, 5.065, 1.265], [0.228, 0.331, 5.738], [2.938, 4.429, 4.977], [8.712, 6.335, 6.05], [6.252, 3.665, 6.073], [2.176, 7.365, 5.794], [1.486, 8.741, 6.447], [4.598, 3.129, 7.642], [5.971, 8.683, 0.862], [5.884, 1.151, 1.62], [8.545, 4.563, 8.635], [6.858, 2.697, 0.146], [6.632, 1.221, 6.34], [6.442, 1.024, 3.95], [1.194, 6.254, 5.326], [1.683, 4.854, 5.12], [0.031, 8.704, 1.509], [7.763, 5.208, 3.648], [7.832, 0.268, 6.547], [4.488, 2.14, 5.228], [2.31, 1.707, 3.951], [6.506, 6.335, 0.916], [6.47, 8.779, 8.317], [7.052, 2.403, 3.799], [0.044, 4.128, 7.251], [2.09, 6.608, 0.782], [1.997, 0.905, 8.667], [6.483, 3.133, 2.649], [5.038, 8.396, 5.484], [6.058, 7.488, 7.687], [7.11, 4.187, 0.128], [4.04, 4.772, 5.852], [8.162, 4.313, 4.818], [3.774, 8.282, 1.908], [4.324, 7.834, 4.284], [3.927, 4.777, 0.789], [3.111, 3.018, 7.923], [8.457, 2.688, 7.101], [6.777, 4.593, 2.647], [4.441, 5.72, 8.459], [5.759, 1.003, 7.544], [4.821, 3.335, 6.179], [2.526, 5.16, 0.967], [4.737, 1.52, 0.742], [2.014, 7.132, 8.181], [8.074, 1.974, 8.356], [2.95, 2.623, 2.954], [2.234, 7.109, 3.287], [7.242, 2.565, 6.276], [0.13, 0.444, 4.363], [1.141, 0.992, 3.488], [3.598, 5.571, 7.14], [5.937, 6.047, 5.922], [5.793, 6.428, 8.516], [5.778, 7.362, 6.315], [6.895, 2.228, 1.549], [3.005, 1.668, 5.19], [2.707, 7.356, 1.992], [2.25, 2.767, 1.574], [0.714, 3.856, 4.613], [4.818, 6.481, 3.906], [7.644, 8.806, 3.726], [2.468, 1.091, 6.397], [6.695, 5.009, 6.421], [7.815, 8.308, 2.282], [0.024, 8.402, 8.811], [2.849, 7.743, 4.468], [6.613, 7.612, 1.68], [5.474, 2.158, 8.393], [7.887, 0.446, 8.073], [0.128, 5.723, 2.928], [2.605, 1.647, 7.671], [4.412, 8.811, 0.702], [3.006, 6.961, 7.012], [8.138, 4.999, 6.225], [1.37, 8.501, 8.078], [0.974, 6.598, 3.78], [3.304, 3.951, 3.604], [1.833, 1.395, 1.127], [1.023, 0.744, 2.077], [4.469, 8.674, 3.07], [5.471, 0.747, 2.933]], "H": [[0.651, 4.891, 2.486], [4.932, 4.062, 8.033], [8.763, 6.863, 6.986], [7.26, 6.077, 4.055], [1.041, 6.58, 1.04], [4.203, 8.691, 6.106], [8.602, 6.322, 2.106], [2.121, 4.935, 1.924], [4.78, 0.67, 7.258], [4.313, 6.121, 3.023], [5.957, 7.468, 2.506], [4.008, 6.63, 0.046], [2.72, 5.039, 7.473], [3.995, 8.441, 8.61], [0.044, 2.079, 0.247], [6.613, 4.643, 8.062], [7.296, 7.938, 4.288], [0.891, 2.94, 5.156], [3.788, 7.68, 7.149], [5.532, 4.681, 4.484], [8.63, 5.637, 8.732], [5.835, 5.015, 2.954], [0.437, 2.146, 6.617], [4.614, 4.629, 1.604], [8.094, 2.254, 3.516], [0.394, 4.12, 0.527], [7.427, 8.107, 6.373], [1.111, 4.228, 7.089], [0.406, 7.527, 3.894], [2.918, 4.753, 3.016], [2.621, 3.537, 7.111], [1.234, 6.457, 7.838], [4.017, 2.172, 1.149], [1.279, 3.224, 1.81], [4.699, 2.526, 4.254], [4.367, 4.061, 3.496], [2.551, 8.763, 4.297], [8.033, 6.901, 5.437], [8.453, 7.389, 8.71], [0.893, 3.573, 3.583], [3.902, 2.143, 2.753], [5.399, 3.067, 2.67], [5.845, 6.634, 3.622], [7.897, 1.893, 1.771]]}}, "structure_relaxed_by_dft": {"cubic_cell_side_angstrom": 8.827, "positions_angstrom": {"C": [[5.686, 0.952, 5.237], [5.025, 5.493, 4.964], [2.86, 3.701, 0.466], [7.209, 3.212, 4.993], [6.787, 5.082, 1.285], [0.237, 0.329, 5.731], [2.937, 4.416, 4.984], [8.718, 6.35, 6.053], [6.251, 3.664, 6.094], [2.178, 7.362, 5.799], [1.495, 8.726, 6.446], [4.597, 3.129, 7.645], [5.986, 8.689, 0.864], [5.886, 1.161, 1.615], [8.54, 4.567, 8.661], [6.856, 2.701, 0.153], [6.635, 1.228, 6.335], [6.436, 1.031, 3.939], [1.195, 6.253, 5.33], [1.686, 4.839, 5.139], [0.035, 8.69, 1.503], [7.767, 5.214, 3.66], [7.84, 0.286, 6.535], [4.488, 2.145, 5.233], [2.328, 1.683, 3.929], [6.486, 6.338, 0.927], [6.486, 8.779, 8.315], [7.04, 2.416, 3.799], [0.046, 4.136, 7.274], [2.09, 6.603, 0.781], [2.008, 0.896, 8.661], [6.465, 3.145, 2.656], [5.046, 8.411, 5.477], [6.102, 7.485, 7.672], [7.098, 4.194, 0.136], [4.049, 4.766, 5.852], [8.174, 4.317, 4.83], [3.761, 8.296, 1.898], [4.325, 7.839, 4.278], [3.928, 4.775, 0.792], [3.112, 3.014, 7.923], [8.464, 2.693, 7.115], [6.787, 4.603, 2.663], [4.444, 5.724, 8.464], [5.766, 1.005, 7.544], [4.817, 3.344, 6.188], [2.517, 5.151, 0.964], [4.745, 1.524, 0.731], [2.011, 7.116, 8.176], [8.074, 1.978, 8.367], [2.962, 2.603, 2.943], [2.251, 7.084, 3.277], [7.25, 2.571, 6.278], [0.134, 0.441, 4.351], [1.141, 0.985, 3.472], [3.606, 5.573, 7.141], [5.934, 6.056, 5.917], [5.821, 6.415, 8.487], [5.798, 7.373, 6.295], [6.895, 2.242, 1.56], [3.003, 1.667, 5.191], [2.722, 7.346, 1.982], [2.25, 2.754, 1.576], [0.72, 3.844, 4.603], [4.814, 6.483, 3.905], [7.647, 8.809, 3.729], [2.474, 1.087, 6.388], [6.704, 5.014, 6.41], [7.823, 8.292, 2.281], [0.032, 8.396, 8.803], [2.857, 7.73, 4.472], [6.604, 7.618, 1.682], [5.479, 2.162, 8.393], [7.896, 0.443, 8.065], [0.13, 5.706, 2.926], [2.623, 1.637, 7.672], [4.424, 8.813, 0.693], [3.01, 6.961, 7.017], [8.148, 5.013, 6.239], [1.375, 8.487, 8.069], [0.984, 6.577, 3.78], [3.293, 3.936, 3.601], [1.847, 1.376, 1.122], [1.018, 0.741, 2.064], [4.455, 8.692, 3.065], [5.446, 0.775, 2.933]], "H": [[0.629, 4.861, 2.473], [4.922, 4.058, 8.043], [8.758, 6.888, 6.983], [7.264, 6.089, 4.066], [1.039, 6.592, 1.04], [4.216, 8.694, 6.105], [8.6, 6.308, 2.104], [2.106, 4.932, 1.92], [4.781, 0.683, 7.262], [4.243, 6.11, 3.067], [5.93, 7.516, 2.501], [4.017, 6.639, 0.05], [2.73, 5.038, 7.474], [4.005, 8.431, 8.606], [0.048, 2.075, 0.256], [6.561, 4.615, 8.112], [7.291, 7.951, 4.304], [0.89, 2.919, 5.141], [3.781, 7.695, 7.159], [5.54, 4.687, 4.468], [8.642, 5.64, 8.769], [5.846, 5.028, 2.958], [0.444, 2.155, 6.633], [4.585, 4.649, 1.634], [8.091, 2.282, 3.524], [0.392, 4.113, 0.549], [7.44, 8.126, 6.329], [1.111, 4.247, 7.099], [0.404, 7.5, 3.863], [2.878, 4.736, 3.022], [2.62, 3.529, 7.105], [1.232, 6.439, 7.834], [4.024, 2.178, 1.137], [1.275, 3.208, 1.814], [4.686, 2.543, 4.26], [4.35, 4.077, 3.481], [2.538, 8.741, 4.314], [8.037, 6.906, 5.432], [8.455, 7.384, 8.71], [0.872, 3.576, 3.563], [3.925, 2.128, 2.752], [5.379, 3.08, 2.676], [5.832, 6.608, 3.577], [7.904, 1.924, 1.79]]}}, "run_times": ["melt and quenches on learned NEPs in LAMMPS, and an anneal on PET-MAD-S 1.6, 6 runs (129 to 130 atoms): 7,698 to 14,787 s each on 4 vCPUs (AMD EPYC).", "r²SCAN+rVV10 relaxation in VASP, 6 runs (129 to 130 atoms): 294 to 1,350 s each on 16 vCPUs (AMD EPYC).", "r²SCAN response to a field in VASP, with no result, 2 runs: 50 to 119 s each on 16 vCPUs (Intel Xeon).", "r²SCAN+rVV10 elastic constants in VASP, 6 runs (129 to 130 atoms): 545 to 1,157 s each on 16 vCPUs (AMD EPYC, Intel Xeon).", "HSE06 levels in VASP, 4 runs (129 to 130 atoms): 54 to 416 s each on 16 vCPUs (AMD EPYC).", "r²SCAN optical spectrum in VASP, 4 runs (129 to 130 atoms): 257 to 823 s each on 16 vCPUs (AMD EPYC).", "r²SCAN response to a field in VASP, 2 runs (129 atoms): 884 to 887 s each on 16 vCPUs (AMD EPYC).", "r²SCAN+rVV10 force constants in VASP, 2 runs (129 atoms): 276 to 1,001 s each on 16 vCPUs (AMD EPYC, Intel Xeon).", "a step, with no result: 1,392 s on 16 vCPUs (Intel Xeon)."]}